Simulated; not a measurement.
{"material": "LaScO₃/Ca₀.₅Pb₀.₅TiO₃ on SrSn₀.₂₅Ti₀.₇₅O₃(001)", "family": "junctions of perovskite oxides", "design": {"substrate": "SrSn0.25Ti0.75O3", "face": "001", "first": "LaScO3", "second": "Ca0.5Pb0.5TiO3"}, "junction": "LaScO₃/Ca₀.₅Pb₀.₅TiO₃ on SrSn₀.₂₅Ti₀.₇₅O₃(001)", "structure": "perovskite", "substrate": "SrSn₀.₂₅Ti₀.₇₅O₃", "face": "(001)", "method": {"program": "dft", "version": "0.2.0 for most permittivities and relaxations of superlattices", "settings": "PAW at 520 eV. Each layer is relaxed in r²SCAN as a strained bulk crystal. Its band edges are those of a dielectric-dependent hybrid, which is PBE0 with its share of exact exchange set once to the inverse of the layer's electronic permittivity in r²SCAN. r²SCAN adds the shifts from a finer k-mesh and from spin–orbit coupling. The potentials at the atoms of an r²SCAN superlattice line up the two layers, whose middles are held while the interfaces relax, and the barriers are the mean of its two interfaces'."}, "check_against_measurements": {"summary": "The barrier for holes was compared with five measured junctions (Schafranek et al., 2011; Treske et al., 2015; Baniecki et al., 2017; Kim et al., 2019; Hoffmann et al., 2026), which are too few for a verdict. Two of the five are photoemission values that their authors think 0.3 and 0.4 eV too small, and two more junctions were left out since laboratories disagree. Its mean error was 0.58 eV in a value, more than the measured values' mean size of 0.34 eV, and 0.43 eV in a change between two junctions, which beats predicting no change (0.73 eV) only through one of the five. Two barriers calculated as 1.1 eV were measured as 0.16 and 0.30 eV, and one calculated as −0.54 eV as 0.15 eV. HSE06, which hadn't been chosen beforehand, did better on the same five, with 0.37 eV in a value and 0.16 eV in a change. The barrier for electrons did worse than predicting no change, with a mean error of 1.2 eV on six junctions, whose values were derived from valence offsets and gaps, or from tunnelling fits that their authors call underestimates (Kim et al., 2017 and 2019; Cho et al., 2021). Alloys and the gaps are unchecked.", "properties": {"barrier for holes": {"bar": "missed, with too few cases, an error in a change of 0.43 eV, against a bar of 0.35 and 0.73 for predicting no change, and an error in a value of 0.58 eV, against a bar of 0.17", "least_change_taken_as_resolved": "0.75 eV"}}, "failed": {"barrier for electrons": "an error in a change of 0.83 eV, against a bar of 0.13 and 0.27 for predicting no change"}}, "warnings": "An alloy is one small ordered cell, the interfaces are undoped, and the atoms don't vibrate. Whether a layer could be grown, or would relax its strain, separate or take another structure, is untested. Each bulk layer keeps a centre of inversion, so a ferroelectric is calculated unpolarised. The superlattice's free planes can polarise. In five junctions with a titanate, barring their moves in the plane changed the r²SCAN line-up by up to 0.05 eV. Relaxed in the DFT code's r²SCAN, eleven alloys' lattice constants lay from 0.1% below to 0.8% above the interpolated ones, so an alloy's strains can be out by that much. Two B cations in equal amounts are in rock-salt order, whose gap may be far from a random alloy's. The layers share an AO plane at one interface and a BO₂ plane at the other, and the barriers are the mean of the two. Those planes leave no charge even where the cations' valences differ, so any electron gas is left out.", "definitions": "The barrier for electrons is the second layer's conduction edge less the first's, and that for holes is the first's valence edge less the second's. Of the four methods, the last is the result, and the only one that the check against measurements speaks of. The substrate only sets the lattice in the plane. Strain is positive under tension, against a lattice that in an alloy is interpolated linearly between calculated ones.", "barriers_from_the_first_layer_into_the_second_eV": {"r²SCAN": {"electrons": -2.164, "holes": -0.784}, "HSE06": {"electrons": -2.352, "holes": -1.118}, "dielectric-dependent hybrid": {"electrons": -2.546, "holes": -1.341}, "that hybrid with spin–orbit coupling": {"electrons": -2.57, "holes": -1.345}}, "calculated_alignment": "straddling (type I)", "layers": [{"material": "LaScO₃", "is_an_ordered_model_of_an_alloy": false, "strains_along_the_cell_vectors_in_the_plane_percent": [-2.79, -2.79], "principal_strains_in_the_plane_percent": [-2.79, -2.79], "strain_along_the_growth_percent": 2.42, "mean_bonds_A": {"Sc–O": 2.081}, "mean_B_O_B_angles_degrees": {"in the plane": 147.8, "across the plane": 151.6}, "electronic_permittivity_r2scan": 4.66, "share_of_exact_exchange": 0.215, "orbitals_of_the_edges_r2scan": {"valence": {"O 2p": 0.958, "Sc 3p": 0.005, "La 5p": 0.011, "La 5d": 0.019, "La 4f": 0.006}, "conduction": {"O 2p": 0.029, "Sc 3d": 0.633, "La 5d": 0.119, "La 4f": 0.218}}, "gap_eV": {"r²SCAN": 4.498, "HSE06": 5.825, "dielectric-dependent hybrid": 6.212, "that hybrid with spin–orbit coupling": 6.212}, "structure_before_relaxing_A": {"symbols": ["O", "O", "O", "O", "O", "O", "O", "O", "O", "O", "O", "O", "Sc", "Sc", "Sc", "Sc", "La", "La", "La", "La"], "cell": [[5.573, 0.0, 0.0], [0.0, 5.573, 0.0], [0.0, 0.0, 8.245859]], "positions": [[1.253925, 1.532575, -0.206164], [4.040425, 1.253925, 0.206164], [1.532575, 4.319075, -0.206164], [4.319075, 4.040425, 0.206164], [0.278626, 0.0, 2.061465], [2.507874, 2.7865, 2.061465], [1.253925, 1.532575, 4.329094], [4.040425, 1.253925, 3.916766], [1.532575, 4.319075, 4.329094], [4.319075, 4.040425, 3.916766], [-0.278626, 0.0, 6.184394], [3.065126, 2.7865, 6.184394], [0.0, 0.0, 0.0], [2.7865, 2.7865, 0.0], [0.0, 0.0, 4.12293], [2.7865, 2.7865, 4.12293], [2.7865, 0.0, 2.061465], [0.0, 2.7865, 2.061465], [2.7865, 0.0, 6.184394], [0.0, 2.7865, 6.184394]]}, "structure_after_relaxing_A": {"symbols": ["O", "O", "O", "O", "O", "O", "O", "O", "O", "O", "O", "O", "Sc", "Sc", "Sc", "Sc", "La", "La", "La", "La"], "cell": [[5.573, 0.0, 0.0], [0.0, 5.573, 0.0], [0.0, 0.0, 8.302916]], "positions": [[1.127161, 1.661784, 7.877731], [3.913661, 1.124716, 0.425184], [1.659339, 4.448284, 7.877731], [4.445839, 3.911216, 0.425184], [0.508604, 0.13214, 2.075729], [2.277896, 2.91864, 2.075729], [1.127161, 1.661784, 4.576642], [3.913661, 1.124716, 3.726273], [1.659339, 4.448284, 4.576642], [4.445839, 3.911216, 3.726273], [5.064396, -0.13214, 6.227187], [3.295104, 2.65436, 6.227187], [0.0, 0.0, -0.0], [2.7865, 2.7865, -0.0], [0.0, 0.0, 4.151458], [2.7865, 2.7865, 4.151458], [2.849371, -0.208364, 2.075729], [-0.062871, 2.578136, 2.075729], [2.723629, 0.208364, 6.227187], [0.062871, 2.994864, 6.227187]]}}, {"material": "Ca₀.₅Pb₀.₅TiO₃", "is_an_ordered_model_of_an_alloy": true, "strains_along_the_cell_vectors_in_the_plane_percent": [1.64, 1.64], "principal_strains_in_the_plane_percent": [1.64, 1.64], "strain_along_the_growth_percent": -1.15, "mean_bonds_A": {"Ti–O": 1.975}, "mean_B_O_B_angles_degrees": {"in the plane": 164.6, "across the plane": 160.1}, "electronic_permittivity_r2scan": 6.6, "share_of_exact_exchange": 0.151, "orbitals_of_the_edges_r2scan": {"valence": {"O 2p": 0.72, "Pb 6s": 0.272}, "conduction": {"O 2p": 0.005, "Ti 3d": 0.993}}, "gap_eV": {"r²SCAN": 1.551, "HSE06": 2.354, "dielectric-dependent hybrid": 2.325, "that hybrid with spin–orbit coupling": 2.298}, "structure_before_relaxing_A": {"symbols": ["O", "O", "O", "O", "O", "O", "O", "O", "O", "O", "O", "O", "Ti", "Ti", "Ti", "Ti", "Ca", "Pb", "Ca", "Pb"], "cell": [[5.573, 0.0, 0.0], [0.0, 5.573, 0.0], [0.0, 0.0, 7.678623]], "positions": [[1.253925, 1.532575, -0.191969], [4.040425, 1.253925, 0.191969], [1.532575, 4.319075, -0.191969], [4.319075, 4.040425, 0.191969], [0.278645, 0.0, 1.919656], [2.507855, 2.7865, 1.919656], [1.253925, 1.532575, 4.03128], [4.040425, 1.253925, 3.647342], [1.532575, 4.319075, 4.03128], [4.319075, 4.040425, 3.647342], [-0.278645, 0.0, 5.758967], [3.065145, 2.7865, 5.758967], [0.0, 0.0, 0.0], [2.7865, 2.7865, 0.0], [0.0, 0.0, 3.839311], [2.7865, 2.7865, 3.839311], [2.7865, 0.0, 1.919656], [0.0, 2.7865, 1.919656], [2.7865, 0.0, 5.758967], [0.0, 2.7865, 5.758967]]}, "structure_after_relaxing_A": {"symbols": ["O", "O", "O", "O", "O", "O", "O", "O", "O", "O", "O", "O", "Ti", "Ti", "Ti", "Ti", "Ca", "Pb", "Ca", "Pb"], "cell": [[5.573, 0.0, 0.0], [0.0, 5.573, 0.0], [0.0, 0.0, 7.665029]], "positions": [[1.336336, 1.449791, 7.480439], [4.060283, 1.272955, 0.287364], [1.512717, 4.300045, 7.377665], [4.236664, 4.123209, 0.18459], [0.363324, -0.052768, 1.916257], [2.513865, 2.926851, 1.916257], [1.336336, 1.449791, 4.017104], [4.060283, 1.272955, 3.545151], [1.512717, 4.300045, 4.119878], [4.236664, 4.123209, 3.647925], [5.209676, 0.052768, 5.748772], [3.059135, 2.646149, 5.748772], [-0.0, 0.0, -0.0], [2.7865, 2.7865, -0.0], [-0.0, 0.0, 3.832514], [2.7865, 2.7865, 3.832514], [2.795932, -0.119708, 1.916257], [-0.061223, 2.727647, 1.916257], [2.777068, 0.119708, 5.748772], [0.061223, 2.845353, 5.748772]]}}], "superlattice": {"thicknesses_A": {"Ca₀.₅Pb₀.₅TiO₃": 21.1, "LaScO₃": 27.0}, "atoms_held": [1, 3, 6, 8, 11, 14, 17, 20, 23, 26, 29, 31, 34, 36, 39, 42, 45, 48, 51, 53, 56, 59, 63, 66, 70, 73, 76, 79, 82, 85, 89, 92, 95, 98, 102, 105, 108, 111, 115, 118], "structure_before_relaxing_A": {"symbols": ["O", "O", "O", "O", "O", "O", "O", "O", "O", "O", "O", "O", "O", "O", "O", "O", "O", "O", "O", "O", "O", "O", "O", "O", "O", "O", "O", "O", "O", "O", "O", "O", "O", "Ti", "Ti", "Ti", "Ti", "Ti", "Ti", "Ti", "Ti", "Ti", "Ti", "Ti", "Ca", "Ca", "Ca", "Pb", "Pb", "Pb", "Ca", "Ca", "Pb", "Pb", "Pb", "O", "O", "O", "O", "O", "O", "O", "O", "O", "O", "O", "O", "O", "O", "O", "O", "O", "O", "O", "O", "O", "O", "O", "O", "O", "O", "O", "O", "O", "O", "O", "O", "O", "O", "O", "O", "O", "O", "O", "Sc", "Sc", "Sc", "Sc", "Sc", "Sc", "Sc", "Sc", "Sc", "Sc", "Sc", "Sc", "Sc", "La", "La", "La", "La", "La", "La", "La", "La", "La", "La", "La", "La", "La"], "cell": [[5.573, 0.0, 0.0], [0.0, 5.573, 0.0], [0.0, 0.0, 48.063307]], "positions": [[1.336336, 1.449791, 47.878717], [1.336336, 1.449791, 7.480439], [1.336336, 1.449791, 15.145468], [4.060283, 1.272955, 7.952393], [4.060283, 1.272955, 15.617422], [1.512717, 4.300045, 47.775943], [1.512717, 4.300045, 7.377665], [1.512717, 4.300045, 15.042694], [4.236664, 4.123209, 7.849619], [4.236664, 4.123209, 15.514648], [0.363324, 5.520232, 1.916257], [0.363324, 5.520232, 9.581286], [0.363324, 5.520232, 17.246315], [2.513865, 2.926851, 1.916257], [2.513865, 2.926851, 9.581286], [2.513865, 2.926851, 17.246315], [1.336336, 1.449791, 4.017104], [1.336336, 1.449791, 11.682133], [1.336336, 1.449791, 19.347162], [4.060283, 1.272955, 3.545151], [4.060283, 1.272955, 11.21018], [4.060283, 1.272955, 18.875209], [1.512717, 4.300045, 4.119878], [1.512717, 4.300045, 11.784907], [1.512717, 4.300045, 19.449936], [4.236664, 4.123209, 3.647925], [4.236664, 4.123209, 11.312954], [4.236664, 4.123209, 18.977983], [5.209676, 0.052768, 5.748772], [5.209676, 0.052768, 13.413801], [3.059135, 2.646149, 5.748772], [3.059135, 2.646149, 13.413801], [3.059135, 2.646149, 21.07883], [0.0, 0.0, 0.0], [0.0, 0.0, 7.665029], [0.0, 0.0, 15.330058], [2.7865, 2.7865, 7.665029], [2.7865, 2.7865, 15.330058], [0.0, 0.0, 3.832514], [0.0, 0.0, 11.497543], [0.0, 0.0, 19.162572], [2.7865, 2.7865, 3.832514], [2.7865, 2.7865, 11.497543], [2.7865, 2.7865, 19.162572], [2.795932, 5.453292, 1.916257], [2.795932, 5.453292, 9.581286], [2.795932, 5.453292, 17.246315], [5.511777, 2.727647, 1.916257], [5.511777, 2.727647, 9.581286], [5.511777, 2.727647, 17.246315], [2.777068, 0.119708, 5.748772], [2.777068, 0.119708, 13.413801], [0.061223, 2.845353, 5.748772], [0.061223, 2.845353, 13.413801], [0.061223, 2.845353, 21.07883], [1.127161, 1.661784, 22.729374], [1.127161, 1.661784, 31.03229], [1.127161, 1.661784, 39.335206], [3.913661, 1.124716, 23.579743], [3.913661, 1.124716, 31.882659], [3.913661, 1.124716, 40.185575], [3.913661, 1.124716, 0.425184], [1.659339, 4.448284, 22.729374], [1.659339, 4.448284, 31.03229], [1.659339, 4.448284, 39.335206], [4.445839, 3.911216, 23.579743], [4.445839, 3.911216, 31.882659], [4.445839, 3.911216, 40.185575], [4.445839, 3.911216, 0.425184], [0.508604, 0.13214, 25.230288], [0.508604, 0.13214, 33.533204], [0.508604, 0.13214, 41.83612], [2.277896, 2.91864, 25.230288], [2.277896, 2.91864, 33.533204], [2.277896, 2.91864, 41.83612], [1.127161, 1.661784, 27.731201], [1.127161, 1.661784, 36.034117], [1.127161, 1.661784, 44.337033], [3.913661, 1.124716, 26.880832], [3.913661, 1.124716, 35.183748], [3.913661, 1.124716, 43.486664], [1.659339, 4.448284, 27.731201], [1.659339, 4.448284, 36.034117], [1.659339, 4.448284, 44.337033], [4.445839, 3.911216, 26.880832], [4.445839, 3.911216, 35.183748], [4.445839, 3.911216, 43.486664], [5.064396, 5.44086, 21.07883], [5.064396, 5.44086, 29.381746], [5.064396, 5.44086, 37.684662], [5.064396, 5.44086, 45.987578], [3.295104, 2.65436, 29.381746], [3.295104, 2.65436, 37.684662], [3.295104, 2.65436, 45.987578], [0.0, 0.0, 23.154559], [0.0, 0.0, 31.457475], [0.0, 0.0, 39.760391], [2.7865, 2.7865, 23.154559], [2.7865, 2.7865, 31.457475], [2.7865, 2.7865, 39.760391], [2.7865, 2.7865, 0.0], [0.0, 0.0, 27.306017], [0.0, 0.0, 35.608933], [0.0, 0.0, 43.911849], [2.7865, 2.7865, 27.306017], [2.7865, 2.7865, 35.608933], [2.7865, 2.7865, 43.911849], [2.849371, 5.364636, 25.230288], [2.849371, 5.364636, 33.533204], [2.849371, 5.364636, 41.83612], [5.510129, 2.578136, 25.230288], [5.510129, 2.578136, 33.533204], [5.510129, 2.578136, 41.83612], [2.723629, 0.208364, 21.07883], [2.723629, 0.208364, 29.381746], [2.723629, 0.208364, 37.684662], [2.723629, 0.208364, 45.987578], [0.062871, 2.994864, 29.381746], [0.062871, 2.994864, 37.684662], [0.062871, 2.994864, 45.987578]]}, "structure_after_relaxing_A": {"symbols": ["O", "O", "O", "O", "O", "O", "O", "O", "O", "O", "O", "O", "O", "O", "O", "O", "O", "O", "O", "O", "O", "O", "O", "O", "O", "O", "O", "O", "O", "O", "O", "O", "O", "Ti", "Ti", "Ti", "Ti", "Ti", "Ti", "Ti", "Ti", "Ti", "Ti", "Ti", "Ca", "Ca", "Ca", "Pb", "Pb", "Pb", "Ca", "Ca", "Pb", "Pb", "Pb", "O", "O", "O", "O", "O", "O", "O", "O", "O", "O", "O", "O", "O", "O", "O", "O", "O", "O", "O", "O", "O", "O", "O", "O", "O", "O", "O", "O", "O", "O", "O", "O", "O", "O", "O", "O", "O", "O", "O", "Sc", "Sc", "Sc", "Sc", "Sc", "Sc", "Sc", "Sc", "Sc", "Sc", "Sc", "Sc", "Sc", "La", "La", "La", "La", "La", "La", "La", "La", "La", "La", "La", "La", "La"], "cell": [[5.573, 0.0, 0.0], [0.0, 5.573, 0.0], [0.0, 0.0, 48.063307]], "positions": [[1.131795, 1.509542, 47.602898], [1.336336, 1.449791, 7.480439], [1.457351, 1.293215, 15.127038], [4.060283, 1.272955, 7.952393], [4.195744, 1.369543, 15.589041], [1.4988, 4.370974, 47.58684], [1.512717, 4.300045, 7.377665], [1.415253, 4.155934, 15.067705], [4.236664, 4.123209, 7.849619], [4.114119, 4.221991, 15.544765], [0.412208, 5.563267, 1.867044], [0.363324, 5.520232, 9.581286], [0.367354, 5.487502, 17.245864], [2.475869, 3.00104, 1.96964], [2.513865, 2.926851, 9.581286], [2.504491, 2.717165, 17.239785], [1.303093, 1.526836, 4.005315], [1.336336, 1.449791, 11.682133], [1.379084, 1.374044, 19.38649], [4.013069, 1.274495, 3.53753], [4.060283, 1.272955, 11.21018], [4.11603, 1.321309, 18.910916], [1.54957, 4.404577, 4.135108], [1.512717, 4.300045, 11.784907], [1.452617, 4.232178, 19.422634], [4.30731, 4.130921, 3.631511], [4.236664, 4.123209, 11.312954], [4.120356, 4.215953, 18.918548], [5.215041, 0.103586, 5.744848], [5.209676, 0.052768, 13.413801], [3.062756, 2.670327, 5.759087], [3.059135, 2.646149, 13.413801], [3.091642, 2.688046, 21.057761], [-0.056615, -0.00518, -0.031841], [0.0, 0.0, 7.665029], [-0.00936, 0.140762, 15.332341], [2.7865, 2.7865, 7.665029], [2.784235, 2.911456, 15.33019], [0.057435, -0.105662, 3.835507], [0.0, 0.0, 11.497543], [-0.038048, 0.147815, 19.161198], [2.803383, 2.668957, 3.807178], [2.7865, 2.7865, 11.497543], [2.780197, 2.936143, 19.166261], [2.820967, 5.369119, 2.001642], [2.795932, 5.453292, 9.581286], [2.755522, 5.799554, 17.203064], [5.542772, 2.668497, 1.895572], [5.511777, 2.727647, 9.581286], [5.532753, 2.981752, 17.252078], [2.80972, 0.071824, 5.798527], [2.777068, 0.119708, 13.413801], [0.052782, 2.773206, 5.757795], [0.061223, 2.845353, 13.413801], [0.045473, 2.890141, 21.219439], [1.128566, 1.668757, 22.90619], [1.127161, 1.661784, 31.03229], [1.123193, 1.659062, 39.337568], [3.905377, 1.095485, 23.500949], [3.913661, 1.124716, 31.882659], [3.908538, 1.120959, 40.186952], [3.9479, 1.049563, 0.243957], [1.762518, 4.526945, 22.836983], [1.659339, 4.448284, 31.03229], [1.656382, 4.446746, 39.333274], [4.468164, 3.899375, 23.596001], [4.445839, 3.911216, 31.882659], [4.441635, 3.90765, 40.189001], [4.425156, 3.988309, 0.089046], [0.492898, 0.111466, 25.252087], [0.508604, 0.13214, 33.533204], [0.496304, 0.119892, 41.834393], [2.308858, 2.918457, 25.250497], [2.277896, 2.91864, 33.533204], [2.272989, 2.916617, 41.828529], [1.132822, 1.660778, 27.729301], [1.127161, 1.661784, 36.034117], [1.098606, 1.663777, 44.295287], [3.918266, 1.12014, 26.885554], [3.913661, 1.124716, 35.183748], [3.895699, 1.104106, 43.48627], [1.665547, 4.445471, 27.740354], [1.659339, 4.448284, 36.034117], [1.65071, 4.441644, 44.329585], [4.461352, 3.90053, 26.902477], [4.445839, 3.911216, 35.183748], [4.446051, 3.889639, 43.526147], [5.194867, 5.566189, 21.066094], [5.066412, 5.44174, 29.388834], [5.064396, 5.44086, 37.684662], [5.102888, 5.495767, 46.001596], [3.298984, 2.651421, 29.389391], [3.295104, 2.65436, 37.684662], [3.233302, 2.628761, 45.95691], [0.034163, -0.025525, 23.187476], [0.0, 0.0, 31.457475], [-0.005264, -0.003246, 39.758194], [2.784054, 2.785308, 23.192818], [2.7865, 2.7865, 31.457475], [2.783452, 2.783971, 39.756648], [2.773567, 2.77538, -0.057023], [0.001227, -0.005925, 27.319025], [0.0, 0.0, 35.608933], [-0.002741, -0.005369, 43.904989], [2.800537, 2.787363, 27.319445], [2.7865, 2.7865, 35.608933], [2.762455, 2.767747, 43.898436], [2.854123, 5.369971, 25.221194], [2.849371, 5.364636, 33.533204], [2.839184, 5.357747, 41.832366], [5.536767, 2.565489, 25.247708], [5.510129, 2.578136, 33.533204], [5.50174, 2.571132, 41.84216], [2.770433, 0.166766, 21.121026], [2.725953, 0.208251, 29.384891], [2.723629, 0.208364, 37.684662], [2.719386, 0.162672, 46.002516], [0.06729, 2.994433, 29.38141], [0.062871, 2.994864, 37.684662], [0.020081, 2.974698, 45.966436]]}}, "run_times": ["r²SCAN relaxation of a strained layer in the DFT code, 4 runs (20 atoms): 33 to 69 s each on 16 vCPUs (Intel Xeon).", "r²SCAN bands and permittivity of a strained layer in the DFT code, 2 runs (20 atoms): 73 to 90 s each on 16 vCPUs (Intel Xeon).", "r²SCAN, HSE06, dielectric-dependent hybrid and spin–orbit levels of a strained layer in the DFT code, 2 runs (20 atoms): 186 to 204 s each on 16 vCPUs (Intel Xeon).", "r²SCAN relaxation of the superlattice (120 atoms): 324 s on 16 vCPUs (Intel Xeon)."]}